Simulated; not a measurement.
{"property": "adsorption energy", "adsorbate": "TaCl5", "adsorbate_name": "tantalum pentachloride", "adsorbate_formula": "Cl5Ta", "surface": "bare monoclinic HfO₂(001)", "series": ["Adsorption of the compounds MCl5 on bare monoclinic HfO₂(001), changing the central atom M", "Adsorption of TaCl5 on monoclinic HfO₂(001), changing how the surface is ended"], "definition": "The energy of the slab with one adsorbate, less those of the relaxed clean slab and the free adsorbate, so that a negative one means binding. It has no zero-point, thermal or spin–orbit term.", "method": "Plane-wave PAW DFT, with a dipole correction and Gaussian smearing of 0.01 eV, extrapolated to none. r²SCAN+rVV10 relaxed the slabs at a cutoff of 570 eV with the Γ point. rev-vdW-DF2, RPBE-D3, HSE06-D3 and ωB97M-V are self-consistent single points on those structures, at 510 eV (570 for ωB97M-V). D3 is the dftd3 library's, with zero damping for RPBE and Becke–Johnson damping for HSE06. The free adsorbate is in a box, at Γ. The DFT code's cutoffs are the middle of a smooth edge, and its single points have its search for lower electronic states. The slab's runs have no spin, and that with the adsorbate was tested for a magnetic state.", "slab": "The slab was cut from the bulk crystal, with 4 trilayers, of which the lowest is held. Its back is bare and relaxed. Its cell has 64 O and 32 Hf, and one adsorbate on one side, which is 0.95 per nm².", "search": "The learned potential PET-MAD with D3 and another learned potential proposed poses from 208 starts and 48 further moves. DFT took a few steps in 11 trials, and went on to relax 5. The search was for the whole molecule, and didn't look for its reactions, whose products may lie much lower. Starts were put in contact, so a barrier may lie between the gas and a structure here.", "known_errors": "Against 25 measured energies of small molecules on bare MgO, TiO₂ and ZnO, r²SCAN+rVV10 passed our check. It missed them by 0.12 eV on average (20% of their mean), always binding too strongly, and changes between like cases by 0.08 eV (23%). The other methods' errors in the energies were 9% in rev-vdW-DF2, 17% in RPBE-D3, 24% in HSE06-D3 and 19% in ωB97M-V. None of those adsorbates had Cl or Ta, so this case counts as unchecked. In 76 adsorptions of molecules on silicon and, less often, its oxide and nitride, mostly weak ones, the mean differences from our values corrected to CCSD(T) were 8% (0.05 eV) for r²SCAN+rVV10, 10% for rev-vdW-DF2, 12% for ωB97M-V, 15% for RPBE-D3 and 17% for HSE06-D3. In 70 random cases, two searches that were at least as thorough as this one differed by over 0.05 eV in five (by up to 1.2 eV, or about 50%), and in a sixth only one of them found a minimum with the molecule whole. So a lower structure is missed in a few per cent or more. In 25 cases, 1.3 to 2 times the area moved the energy by 0.02 eV on average (1%), and 0.19 at most. In 27 cases on nine crystalline faces, a slab half as thick again moved it by 0.01 eV on average (1%) and 0.08 at most, but on rutile TiO₂(110) the thickness moved it by up to 0.3 eV (12%).", "notes": ["The energies here count from a higher, metastable form."], "adsorption_energy_eV": {"r²SCAN+rVV10": -3.53, "rev-vdW-DF2": -2.86, "RPBE-D3": -2.37, "HSE06-D3": -3.75, "ωB97M-V": -3.71}, "agreement": "The 5 functionals agree on the sign. They span 1.38 eV, or 39% of r²SCAN+rVV10's value.", "lower_product_from_another_start": {"about": "So in r²SCAN+rVV10 the whole adsorbate is at best metastable. The barrier to this wasn't calculated and may be high, and other products may lie lower.", "binding": "It is split into Cl4Ta (bonded to the surface's Hf and O) and Cl (bonded to the surface's Hf). Within the adsorbate 1 Ta–Cl bond opened. Within the slab 2 Hf–O bonds opened and 1 Hf–O bond formed.", "energy_from_the_same_zero_eV": {"r²SCAN+rVV10": -4.62, "rev-vdW-DF2": -3.87, "RPBE-D3": -3.43, "HSE06-D3": -4.95, "ωB97M-V": -4.94}}, "log10_of_the_desorption_rate_per_s": {"about": "Only an estimate, which takes the binding energy for the barrier. Its prefactor of 1e16 per second is assumed, and could be off by two or three powers of ten. Each 0.1 eV of error in the energy is about another, and r²SCAN+rVV10 mostly binds too strongly, so the true rate is probably higher, and may lie outside the range. A reaction may come first.", "150 °C": {"r²SCAN+rVV10": -26, "range_over_the_functionals": [-29, -12]}, "300 °C": {"r²SCAN+rVV10": -15, "range_over_the_functionals": [-17, -5]}}, "in_r²SCAN+rVV10": {"geometry": {"about": "A bond here is a distance within 0.4 Å of the sum of two covalent radii, or 0.3 Å with H.", "binding": "Its Ta is bonded to 1 O of the surface; 2 of its Cl are each bonded to 1 Hf of the surface; 1 of its Cl is bonded to 2 Hf of the surface.", "bonds_to_the_surface": {"adsorbate Ta (which had bonds to 5 Cl) to surface O (which had bonds to 2 Hf)": {"ang": [1.88], "bond_index_ICOBI": [1.08]}, "adsorbate Cl (which had bonds to 1 Ta) to surface Hf (which had bonds to 5 O)": {"ang": [2.79, 2.8, 2.85], "bond_index_ICOBI": [0.29, 0.28, 0.25]}, "adsorbate Cl (which had bonds to 1 Ta) to surface Hf (which had bonds to 6 O)": {"ang": [2.98], "bond_index_ICOBI": [0.2]}}, "height_of_its_lowest_Cl_over_the_outermost_O_ang": 1.4, "its_most_changed_bonds_free_and_adsorbed_ang": {"Ta–Cl": [[2.267, 2.493], [2.267, 2.408], [2.319, 2.399], [2.267, 2.314]]}, "largest_move_in_the_slab_but_for_H_ang": {"Hf": 0.36}, "shortest_distance_to_its_periodic_images_ang": 5.32}, "parts_of_the_energy_eV": {"straining_the_slab": 1.53, "straining_the_adsorbate": 1.25, "between_its_periodic_images_without_the_slab": 0.01, "joining_the_two_in_those_shapes": -6.32}, "rVV10's_term_within_the_whole_eV": -0.77, "bader_charges_e": {"net_on_the_adsorbate's_atoms": -0.26, "at_its_closest_bonds_before_and_after": {"adsorbate Ta (which had bonds to 5 Cl)": [2.56, 2.67], "surface O (which had bonds to 2 Hf)": [-1.32, -1.24], "surface Hf (which had bonds to 5 O)": [2.65, 2.64], "adsorbate Cl (which had bonds to 1 Ta)": [-0.5, -0.6]}}, "dipole_of_the_free_adsorbate_debye": 0.01, "shift_of_the_vacuum_level_on_adsorption_eV": 0.21, "vibrations": {"about": "Harmonic and unscaled. The slab is fixed but for atoms bonded to the adsorbate (unless 6.5 or more times as heavy as their partner), so some modes are partly the slab's. The zero-point change is with all of it fixed. The adsorbed list has only modes with over 12% of their kinetic energy on the adsorbate, so it may lack the Ta–O stretching against the surface, in which mostly the slab's lighter atom moves. Modes against the surface are rough, and those under 100 cm⁻¹ aren't listed.", "free_per_cm": [406, 405, 405, 365, 332, 188, 187, 167, 141, 141], "adsorbed_per_cm": [397, 376, 347, 332, 321, 294, 260, 210, 208, 197, 193, 189, 186, 179, 165, 159, 150, 139, 129, 110, 102], "change_of_zero_point_energy_on_adsorption_eV": 0.03}, "other_relaxed_structures": [{"binding": "Its Ta is bonded to 1 O of the surface; 1 of its Cl is bonded to 2 Hf of the surface; 1 of its Cl is bonded to 1 Hf of the surface. Within the slab 1 Hf–O bond opened.", "closest_bonds": ["adsorbate Ta (which had bonds to 5 Cl) to surface O (which had bonds to 2 Hf), 1.89 Å", "adsorbate Cl (which had bonds to 1 Ta) to surface Hf (which had bonds to 5 O), 2.59 Å"], "energy_from_the_same_zero_eV": -3.48}, {"binding": "Its Ta is bonded to 1 O of the surface; 2 of its Cl are each bonded to 1 Hf of the surface. Within the slab 1 Hf–O bond opened and 1 Hf–O bond formed.", "closest_bonds": ["adsorbate Ta (which had bonds to 5 Cl) to surface O (which had bonds to 2 Hf), 1.92 Å", "adsorbate Cl (which had bonds to 1 Ta) to surface Hf (which had bonds to 5 O), 2.49 Å"], "energy_from_the_same_zero_eV": -3.36}, {"binding": "Its Ta is bonded to 1 O of the surface; 2 of its Cl are each bonded to 2 Hf of the surface. Within the slab 1 Hf–O bond opened and 1 Hf–O bond formed.", "closest_bonds": ["adsorbate Ta (which had bonds to 5 Cl) to surface O (which had bonds to 2 Hf), 1.87 Å", "adsorbate Cl (which had bonds to 1 Ta) to surface Hf (which had bonds to 6 O), 2.60 Å"], "energy_from_the_same_zero_eV": -3.3}], "structure": {"about": "In Å, from the slab's nearest atom, with z along the outward normal.", "cell_ang": [[10.179, 0.0, 0.0], [0.0, 10.368, 0.0], [0.0, 0.0, 31.0]], "adsorbate": ["Ta -0.08 -0.03 1.88", "Cl -2.48 0.06 1.70", "Cl 0.36 0.14 4.14", "Cl 2.38 -0.09 1.52", "Cl -0.30 2.35 1.76", "Cl -0.21 -2.36 1.96"], "nearest_atoms_of_the_slab": ["O 0.00 0.00 0.00", "Hf -1.78 1.54 -0.55", "Hf 3.50 1.37 -0.59", "Hf 1.37 -1.50 -0.90", "O 2.35 -2.84 0.21", "O -2.97 2.82 0.28", "O 2.35 2.79 0.22", "O -2.92 -2.66 0.23", "O -5.08 0.17 -0.07", "O -0.38 2.64 -1.38", "Hf -3.92 -1.25 -0.84", "Hf -1.57 -3.81 -0.62", "O 2.77 -0.20 -1.75", "Hf 1.08 3.92 -0.83", "O -0.29 -2.52 -1.38", "O -0.11 -5.10 0.00", "O -2.37 -0.09 -1.69"]}}, "orbital_levels_from_the_vacuum_eV": {"about": "A thin slab's edges differ from a thick crystal's, and may be those of either face. An empty level within 1.2 eV of the vacuum is left out.", "r²SCAN+rVV10": {"clean_slab_over_the_whole_zone": {"highest_filled": -7.39, "lowest_empty": -3.16}, "free_adsorbate": {"highest_filled": -8.12, "lowest_empty": -4.33}, "with_the_adsorbate_on_the_mesh": {"highest_filled": -7.54, "lowest_empty": -5.0, "shares_of_those_on_the_adsorbate": [0.02, 0.95]}}, "HSE06": {"clean_slab_over_the_whole_zone": {"highest_filled": -8.09, "lowest_empty": -2.76}, "free_adsorbate": {"highest_filled": -8.75, "lowest_empty": -4.07}, "with_the_adsorbate_on_the_mesh": {"highest_filled": -8.26, "lowest_empty": -4.71, "shares_of_those_on_the_adsorbate": [0.02, 0.95]}}}, "runs_below": "They are those on the slab with its adsorbate, and any that ran out of memory. The references' had like inputs, and are left out with their warnings. The first steps were stopped after six on purpose, which the DFT code can call a failure.", "run_times": ["relaxations with a learned potential, and not DFT (102 atoms): 45 s on one shared H100.", "search for poses with the learned potential PET-MAD-S 1.6.0 and D3 (102 atoms): 664 s on 16 vCPUs (AMD EPYC).", "r²SCAN+rVV10 first steps from several poses in the DFT code, 4 runs (102 atoms): 69 to 375 s each on 8 vCPUs (AMD EPYC, Intel Xeon).", "r²SCAN+rVV10 relaxation, 4 runs (102 atoms): 55 to 209 s each on 8 vCPUs (AMD EPYC, Intel Xeon).", "r²SCAN+rVV10 forces at displaced structures, for vibrations, in the DFT code (102 atoms): 2,350 s on 8 vCPUs (AMD EPYC).", "r²SCAN+rVV10 single point, 5 runs (102 atoms): 164 to 348 s each on 8 vCPUs (AMD EPYC, Intel Xeon).", "rev-vdW-DF2 and RPBE single points, 2 runs (102 atoms): 53 to 59 s each on 8 vCPUs (AMD EPYC).", "HSE06 single point, 2 runs (102 atoms): 1,306 to 1,350 s each on 8 vCPUs (Intel Xeon).", "ωB97M-V single point (102 atoms): 1,715 s on 8 vCPUs (AMD EPYC).", "run in the DFT code that needed more memory: 1,121 s on 8 vCPUs (AMD EPYC).", "ωB97M-V single point (102 atoms): 1,461 s on 16 vCPUs (AMD EPYC)."]}